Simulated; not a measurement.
{"formula": "ScNbO4", "space_group": "C2/m", "property": "spin–orbit splittings at the band edges", "method": {"name": "r²SCAN with spin–orbit coupling", "program": "dft", "known_error": "In our tests on 11 semiconductors with no atom heavier than tellurium, r²SCAN's split-off energies were typically 5% under the measured ones (in Carrier and Wei, arXiv:cond-mat/0403409), while its gaps are usually too narrow, and its spin splittings have had only one test against measurement (Sakano et al., arXiv:1205.3005)."}, "notes": ["The bands, and so the gap, were made self-consistent with spin–orbit coupling, with no atom moved.", "The crystal has an inversion, which with time reversal keeps every level twofold, so no band's spins are split.", "Coordinates of k are in the reciprocal axes of the conventional cell.", "The remaining notes are on the crystal's structure and ground state.", "In a wide-gap oxide of Ti, V, Nb, Ta, Mo or W, the gap in r²SCAN is typically 0 to 15% below the measured edge of absorption, by our tests."], "values": {"r²SCAN_gap_without_the_coupling_eV": 3.75, "r²SCAN_gap_with_the_coupling_eV": 3.75, "valence_top_at": "near k = (0, 0.44, 0.25)", "conduction_bottom_at": "zone-boundary point k = (0, 0, 0.5)", "valence_spin_splitting_meV": 0, "valence_spin_splitting_coefficient_α_eV_Å": 0, "conduction_spin_splitting_meV": 0, "conduction_spin_splitting_coefficient_α_eV_Å": 0}, "measured": ["Measured on ScNbO4 (monoclinic wolframite-type, P2/c): band gap 4.8 eV (powder, UV-vis diffuse reflectance)."], "structure": {"cell": {"a": 12.87, "b": 3.901, "c": 6.855, "beta": 107.11}, "sites": [["Sc", "4i", 0.1982, 0, 0.3022], ["Nb", "4i", 0.1015, 0, 0.7195], ["O", "4i", 0.0517, 0, 0.3658], ["O", "4i", 0.1358, 0, 0.9945], ["O", "4i", 0.25, 0, 0.6445], ["O", "4i", 0.3698, 0, 0.3013]], "relaxed_in": "r²SCAN", "starting_structure": "a calculated one from the Open Quantum Materials Database"}, "ground_state": {"method": "r²SCAN", "program": "dft", "energy_above_hull_meV_per_atom": 21, "magnetic_order": "none"}, "notes_on_the_results": {"notes": ["Without the coupling, neither edge is a threefold level that lies clear of the other bands, so no split-off energy is given.", "The remaining notes are on the crystal's structure and ground state.", "The crystal lies 21 meV per atom above another structure of this formula, one from the Materials Project in space group P2/c."]}, "run_times": {"this_property": ["r²SCAN+SOC single point with band energies (12 atoms, 72 k-points, with a search for the band edges over many further k-points): 9 s on 16 vCPUs (AMD EPYC)."]}}